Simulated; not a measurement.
{"formula": "Cs2RbLaCl6", "space_group": "C2/m", "property": "band gap", "method": {"name": "HSE06, without phonons or spin–orbit coupling, but for the values that name the coupling", "program": "dft"}, "notes": ["Coordinates of k are in the reciprocal axes of the conventional cell."], "values": {"band_gap_eV": 6.49, "gap_type": "indirect", "valence_top_at": "zone-boundary point k = (0, 0, 0.5)", "conduction_bottom_at": "Γ", "least_direct_gap_eV": 6.59, "least_direct_gap_at": "Γ", "band_gap_with_spin_orbit_eV": 6.42}, "structure": {"cell": {"a": 13.578, "b": 7.851, "c": 8.383, "beta": 122.95}, "sites": [["Cs", "4i", 0.2411, 0, 0.7345], ["Rb", "2a", 0, 0, 0], ["La", "2d", 0, 0.5, 0.5], ["Cl", "4i", 0.274, 0, 0.1739], ["Cl", "8j", 0.0643, 0.2533, 0.3362]], "relaxed_in": "r²SCAN+rVV10", "starting_structure": "a calculated one from the Alexandria database"}, "ground_state": {"method": "r²SCAN+rVV10", "program": "dft", "energy_above_hull_meV_per_atom": 45, "band_gap_eV": 5.44, "magnetic_order": "none"}, "notes_on_the_results": {"notes": ["The gap with spin–orbit coupling is HSE06's, less the 0.07 eV that the coupling takes from the gap in r²SCAN on this structure."], "on_the_method": {"known_error": "In our tests on 19 halides to which it gave over 6 eV, HSE06 was 2 eV narrower than the measured gap on average."}}, "run_times": {"this_property": ["HSE06 single point with band energies (10 atoms, 16 k-points, bands at 3 k-points): 23 s on 16 vCPUs (Intel Xeon).", "r²SCAN single point, 2 runs (10 atoms): 11 s (3×3×3 k-mesh) and 26 s (5×5×5 k-mesh) on 4 vCPUs (Intel Xeon).", "r²SCAN single point with band energies (10 atoms, 3×3×3 k-mesh, bands at 74 k-points): 8 s on 16 vCPUs (AMD EPYC).", "r²SCAN single point with band energies, 2 runs (10 atoms, 3×3×3 k-mesh): 21 s (bands at 29 k-points) and 39 s (bands at 33 k-points) on 4 vCPUs (Intel Xeon).", "r²SCAN+SOC single point with band energies (10 atoms, 3×3×3 k-mesh, with a search for the band edges over many further k-points): 15 s on 16 vCPUs (Intel Xeon).", "Together these used 19 vCPU-minutes.", "Of these, the runs added for a study of the band edges with spin–orbit coupling (methods run: r²SCAN, r²SCAN+SOC) used 13 vCPU-minutes.", "A calculation may also rest on runs that weren't added for it."]}}